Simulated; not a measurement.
{"formula": "Ag2Au4Sn", "space_group": "Cmmm", "property": "electric field gradients and quadrupole couplings", "method": {"name": "r²SCAN", "program": "dft", "known_error": "These runs use's own PAW data, which differ from the ground state's."}, "notes": ["The gradients are for atoms at rest. Vzz is the tensor's principal value of largest size. A coupling is the size of eQVzz/h, for the isotope's tabulated quadrupole moment Q (Stone, IAEA, INDC(NDS)-0833, 2021). A site's number counts its element's sites in the structure's order.", "Spin–orbit coupling is left out, which can move the gradients at and beside Au and Sn. In our tests it moved some heavy elements' by next to nothing, and Bi's in Bi₂Se₃ by over half."], "caution": "Some of these results are doubtful; see the notes after them.", "structure": {"cell": {"a": 5.677, "b": 9.894, "c": 4.981}, "sites": [["Ag", "4i", 0, 0.2466, 0], ["Au", "4f", 0.25, 0.25, 0.5], ["Au", "4g", 0.2446, 0, 0], ["Sn", "2c", 0.5, 0, 0.5]], "relaxed_in": "r²SCAN", "starting_structure": "a calculated one from the Alexandria database"}, "values": {"sites": {"Ag": {"Vzz_1e21_V_per_m2": 0.35, "asymmetry": 0.41}, "Au1": {"Vzz_1e21_V_per_m2": 13.3, "asymmetry": 0.85, "Vzz_axis": "at 86° to its shortest bond (to Au)", "isotope": "197Au", "quadrupole_coupling_size_MHz": 176, "highest_NQR_line_MHz": 98.2}, "Au2": {"Vzz_1e21_V_per_m2": 15.3, "asymmetry": 0.91, "Vzz_axis": "along c", "isotope": "197Au", "quadrupole_coupling_size_MHz": 202, "highest_NQR_line_MHz": 114}, "Sn": {"Vzz_1e21_V_per_m2": -3.49, "asymmetry": 0.34}}}, "ground_state": {"method": "r²SCAN", "program": "dft", "energy_above_hull_meV_per_atom": 112, "magnetic_order": "none"}, "notes_on_the_results": {"notes": ["By Löwdin's projections in the DFT code, Au1's d orbitals hold 9.75 electrons, and dxy + dx²−y² − (dxz + dyz)/2 − dz² is +0.02, with z along the axis of Vzz; Au2's d orbitals hold 9.75 electrons, and dxy + dx²−y² − (dxz + dyz)/2 − dz² is +0.02, with z along the axis of Vzz. These counts move charge from anions to cations, so they compare only between sites with like neighbours, and to about 0.03 electron. A positive imbalance makes Vzz more positive, but uneven p orbitals, which aren't counted, often outweigh it.", "The gradient at Au1 and Au2 is less sure than the known error says. Those of linear gold(I) were 11 to 38% too small, and those of square-planar gold(III) up to 1.9 mm/s off, most of all where the measured one is near zero.", "At Ag and Sn, a coarser mesh of k-points may change the gradient by up to a quarter, or by 0.04 × 10²¹ V/m² where it is small.", "Where the asymmetry is near 1, Vzz's sign and axis say little."]}, "run_times": {"this_property": ["r²SCAN single point with electric field gradients (7 atoms, 2,880 k-points): 2.8 min on 4 vCPUs (Intel Xeon).", "r²SCAN single point with electric field gradients on a coarser k-mesh as a check (7 atoms, 1,344 k-points): 58 s on 4 vCPUs (Intel Xeon).", "r²SCAN single point (7 atoms, 672 k-points): 38 s on 4 vCPUs (Intel Xeon).", "Together these used 18 vCPU-minutes."]}}